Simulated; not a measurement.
{"formula": "Ag2O(SeO4)", "space_group": "Pnnm", "property": "band gap", "method": {"name": "HSE06, without phonons or spin–orbit coupling", "program": "dft", "known_error": "We have no test on such magnets, and in our tests on 44 magnetic insulators of 3d metals HSE06 missed the measured gap by 0.7 eV on average."}, "notes": ["HSE06's band edges were sought on its k-mesh, at points where the ground state's bands lie at or near their edges, and where its own levels pointed to a narrower gap. So a place that symmetry doesn't fix is usually taken from those bands, and is only rough.", "Coordinates of k are in the reciprocal axes of the conventional cell.", "The remaining notes are on the crystal's structure and ground state.", "r²SCAN can choose the wrong magnetic order, or give one to a crystal that really has none."], "structure": {"cell": {"a": 8.929, "b": 9.168, "c": 6.635}, "sites": [["Ag", "4e", 0, 0, 0.2466], ["Ag", "4g", 0.3398, 0.122, 0], ["Se", "4g", 0.2782, 0.7435, 0], ["O", "4g", 0.1179, 0.0632, 0], ["O", "4g", 0.3666, 0.5783, 0], ["O", "4g", 0.4105, 0.8704, 0], ["O", "8h", 0.1772, 0.7533, 0.2047]], "relaxed_in": "r²SCAN", "starting_structure": "a calculated one from the Alexandria database"}, "values": {"band_gap_eV": 1.29, "gap_type": "indirect, but nearly direct", "valence_top_at": "near k = (0, 0, 0.43)", "conduction_bottom_at": "zone-boundary point k = (0, 0, 0.5)", "least_direct_gap_eV": 1.31, "least_direct_gap_at": "zone-boundary point k = (0, 0.5, 0.5)", "sizes_of_the_largest_moments_within_atomic_spheres_μB": {"O": 0.37, "Ag": 0.28}}, "ground_state": {"method": "r²SCAN", "program": "dft", "energy_above_hull_meV_per_atom": 95, "band_gap_eV": 0.37, "magnetic_order": "antiferromagnetic"}, "notes_on_the_results": {"notes": ["At their nearest, the two edges' k-points lie 0.07 Å⁻¹ apart."]}, "run_times": {"this_property": ["HSE06 single point with band energies (32 atoms, 16 k-points, bands at 5 k-points, spin-polarised): 1.8 min on 32 vCPUs (Intel Xeon)."]}}